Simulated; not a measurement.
{"material": "amorphous SiO₂/largely crystalline HfO₂ with an oxide layer of 75% Mo and 25% In", "family": "dipole layers between amorphous silica and largely crystalline hafnia", "design": {"dopant": "Mo", "codopant": "In", "share": 25}, "added_cations_1e14_per_cm2": {"In": 1.81, "Mo": 5.44}, "method": "Learned potentials made this structure. NEP89 quenched the two films, and PET-MAD relaxed them, and then, with every mass set to 25 u, melted the middle of the stack at 5000 K, held it at 3200 K for 4.5 ps, cooled it to 1400 K in 9 ps and then to 100 K, and relaxed it. r²SCAN at 500 eV (PAW, Γ point, dipole correction) then relaxed it for up to 12 steps, towards 0.12 eV/Å. Atoms tagged 0 stayed where the potentials put them, and those tagged 2 moved as one body. The undoped stacks' and crystalline oxides' values were calculated beforehand in the DFT code, with the same PAW files. A threshold shift is the vacuum step of a blank, which is the same stack with a layer of HfO₂, less this stack's.", "check_against_measurements": "This method missed its check: for six elements, differences between mean shifts were 0.32 V off, where 0.25 was allowed and predicting no change gives 0.44. That supports a large change's direction, and not its size. The other quantities are unchecked. No measured shift was compared for In. No measured shift was compared for Mo.", "limits": "There is no silicon channel, gate metal or fixed charge, and the layer was put at the interface by hand. The potentials have no explicit long-range electrostatics. PET-MAD's energies favour large dipoles more than r²SCAN's do, so it probably exaggerates differences between layers. The slab's free faces can set its gap. The melt's height is fixed by an assumed volume for each oxide, which the added thickness mostly repeats.", "note": "This is one small glass. Its step scatters from glass to glass by 0.6 to 1.2 V, depending on the layer, so only the mean of many is a prediction. A state's shares are as the DFT code divides it among the atoms, and another division would give other shares.", "zero_of_the_shifts": "The blank only adds HfO₂ to HfO₂, which should shift nothing, yet its vacuum step lies 0.26 ± 0.05 V from that of the stack with no layer, for an unknown cause. So the zero of these shifts is unsure by about that much, and those from the blank were mostly more negative than the measured ones.", "threshold_shift_of_all_cells_V": {"mean": -0.289, "standard_error": 0.073, "cells": 125, "mean_from_the_stack_with_no_layer": -0.028}, "r2SCAN": {"vacuum_step_hafnia_less_silica_eV": -0.584, "slab_gap_eV": 1.587, "highest_filled_state_shares": {"O": 0.95, "Si": 0.0, "Hf": 0.04, "Mo": 0.0, "In": 0.0}, "lowest_empty_state_shares": {"O": 0.38, "Si": 0.02, "Hf": 0.0, "Mo": 0.6, "In": 0.0}, "threshold_shift_V": -1.802, "largest_force_left_eV_per_angstrom": 0.085, "dopants": {"In": {"effective_coordination_number": 5.22, "oxygen_bond_angstrom": 2.136, "share_of_its_oxygens_on_Si": 0.18, "share_of_its_oxygens_on_Hf": 0.36}, "Mo": {"effective_coordination_number": 4.03, "oxygen_bond_angstrom": 1.785, "share_of_its_oxygens_on_Si": 0.29, "share_of_its_oxygens_on_Hf": 0.25}}, "Si_O_Si_bridges": 43, "oxygens_on_one_Si": 10, "O_O_bonds": 0}, "structure_from_the_learned_potentials": {"cell_angstrom": [10.5, 10.5, 30.0], "elements": "O Si Si Si O O O Si O O O Si Si O Si O Si Si Si O Si O O Si O O O Si Si O O O O O Si O O Si O O Si O O O O Si O O Si O O O O Si O Si O O O Si Si O O Si O O O O O O O O Hf O O Hf O O O O Hf O O Hf Hf O Hf O O O Hf O Hf O O O O O Hf O Hf O O O Hf O O Hf O O Hf Hf O O Hf O O O O Hf Hf O O O O Hf O Hf O O Hf O O O Hf O O O Hf O Hf O O Hf O Mo O O O Mo O Mo O O O O O O O In O O Mo O O O Mo O O Mo O O In", "tags": "11100011111001000110111001011001110001011000001100101011000001110010000121212211121221122211111221212111221211112122221122111122221211222222112111111111111111111111111111111", "positions_angstrom": [[6.658, 7.551, 15.567], [4.852, 5.984, 9.224], [7.416, 8.825, 9.773], [1.159, 3.825, 5.808], [6.919, 7.622, 5.824], [6.469, 1.469, 6.045], [10.128, 4.143, 9.745], [9.005, 3.663, 10.821], [0.579, 1.92, 16.997], [9.904, 0.452, 14.965], [3.808, 8.772, 11.031], [8.874, 3.632, 6.134], [10.361, 4.846, 8.309], [0.053, 9.139, 13.179], [3.841, 4.795, 5.612], [1.033, 4.197, 7.395], [7.846, 0.888, 6.723], [8.374, 1.039, 9.753], [4.37, 9.79, 9.936], [4.77, 3.497, 5.213], [7.257, 6.29, 11.302], [7.956, 2.496, 10.35], [1.097, 10.088, 10.667], [8.081, 8.376, 6.708], [1.217, 0.791, 8.045], [9.913, 2.932, 12.016], [1.856, 8.238, 7.226], [1.239, 9.261, 12.075], [0.474, 10.494, 9.237], [8.982, 2.022, 6.427], [10.392, 9.069, 8.678], [5.982, 6.117, 10.36], [5.879, 9.305, 9.76], [3.479, 6.736, 9.7], [2.26, 1.358, 6.942], [3.602, 4.779, 7.211], [3.718, 9.927, 8.436], [9.558, 9.447, 14.462], [2.317, 4.683, 5.02], [8.194, 4.965, 11.301], [3.245, 0.91, 12.102], [7.567, 8.204, 8.267], [1.594, 2.268, 5.794], [10.159, 4.002, 5.182], [4.715, 6.122, 5.29], [6.066, 3.047, 6.096], [2.403, 10.193, 12.754], [8.118, 10.127, 10.498], [0.318, 7.854, 7.701], [0.245, 6.421, 8.475], [9.956, 1.175, 9.63], [8.157, 9.908, 6.167], [3.002, 3.808, 13.38], [4.162, 3.597, 8.154], [1.978, 0.192, 15.553], [3.153, 7.309, 11.22], [7.372, 3.883, 5.572], [3.384, 2.216, 7.755], [7.768, 0.681, 8.308], [3.17, 9.232, 7.059], [5.41, 7.195, 6.3], [4.376, 4.398, 9.513], [7.958, 7.643, 10.751], [0.684, 1.209, 15.6], [5.585, 6.609, 7.815], [2.811, 0.039, 6.166], [4.112, 0.698, 10.744], [9.612, 7.793, 6.58], [8.996, 4.578, 7.456], [4.389, 8.449, 6.368], [5.712, 3.369, 7.668], [3.678, 6.411, 12.421], [4.289, 0.046, 24.552], [9.68, 5.215, 20.666], [5.761, 0.047, 23.167], [3.255, 0.095, 20.858], [2.996, 8.803, 24.924], [8.281, 7.045, 22.972], [4.926, 7.171, 19.396], [7.179, 8.718, 21.07], [8.626, 0.071, 20.736], [8.284, 3.546, 22.974], [0.845, 5.297, 15.263], [4.289, 3.546, 24.554], [6.873, 5.299, 23.458], [4.369, 5.133, 20.803], [0.824, 5.386, 19.463], [5.756, 7.047, 23.164], [0.19, 1.796, 24.975], [0.189, 8.797, 24.977], [5.828, 1.814, 19.746], [7.151, 1.865, 21.39], [8.393, 3.561, 20.899], [2.644, 5.099, 17.813], [1.883, 5.277, 21.315], [3.036, 0.047, 22.966], [5.437, 8.795, 24.98], [1.908, 8.842, 21.325], [9.541, 3.546, 24.555], [1.96, 0.028, 19.324], [1.622, 5.301, 23.453], [7.149, 0.308, 19.445], [6.976, 3.555, 19.414], [1.556, 3.489, 19.5], [1.626, 1.798, 23.451], [0.505, 7.049, 23.162], [7.544, 6.607, 19.099], [6.876, 1.796, 23.46], [1.915, 1.752, 21.383], [9.567, 2.013, 20.489], [8.499, 7.657, 17.35], [8.6, 7.064, 20.774], [5.761, 3.547, 23.167], [7.156, 5.386, 21.341], [1.625, 8.799, 23.45], [0.51, 0.048, 23.161], [0.187, 5.298, 24.977], [5.434, 5.298, 24.98], [2.455, 7.758, 15.003], [3.041, 3.463, 20.881], [9.539, 7.047, 24.554], [8.287, 0.04, 22.974], [8.599, 5.921, 16.259], [4.283, 3.106, 18.775], [4.431, 1.913, 21.146], [5.87, 9.031, 19.442], [3.034, 3.549, 22.97], [9.544, 0.044, 24.553], [8.247, 5.299, 24.928], [8.25, 1.799, 24.929], [0.738, 8.858, 19.604], [2.994, 5.302, 24.924], [10.254, 4.495, 17.915], [5.226, 8.909, 13.659], [6.874, 8.797, 23.457], [3.029, 7.056, 22.968], [0.508, 3.549, 23.162], [2.997, 1.799, 24.923], [4.286, 7.048, 24.552], [5.437, 1.796, 24.98], [3.416, 7.096, 20.862], [4.677, 0.173, 19.28], [8.247, 8.796, 24.93], [5.992, 5.435, 19.593], [5.876, 3.59, 14.028], [1.092, 3.179, 12.767], [9.5, 8.495, 15.755], [1.959, 7.08, 19.48], [9.873, 10.339, 19.143], [4.346, 3.024, 14.398], [4.003, 9.06, 16.991], [6.681, 8.116, 13.961], [1.607, 7.734, 11.635], [9.223, 3.362, 15.392], [1.006, 4.884, 12.557], [9.726, 8.744, 21.071], [4.402, 8.887, 21.079], [1.035, 2.35, 14.376], [5.467, 5.154, 17.555], [2.557, 5.9, 14.06], [1.281, 8.663, 17.464], [6.883, 6.615, 12.853], [4.015, 4.221, 17.268], [4.154, 1.492, 13.323], [2.127, 2.11, 11.684], [3.832, 4.761, 15.435], [9.91, 4.709, 16.161], [8.053, 9.354, 13.77], [9.903, 7.31, 18.9], [2.477, 9.026, 16.255], [4.258, 2.504, 16.158], [7.049, 8.794, 17.84], [0.615, 1.64, 19.053]]}, "structure_after_r2SCAN": {"cell_angstrom": [10.5, 10.5, 30.0], "elements": "O Si Si Si O O O Si O O O Si Si O Si O Si Si Si O Si O O Si O O O Si Si O O O O O Si O O Si O O Si O O O O Si O O Si O O O O Si O Si O O O Si Si O O Si O O O O O O O O Hf O O Hf O O O O Hf O O Hf Hf O Hf O O O Hf O Hf O O O O O Hf O Hf O O O Hf O O Hf O O Hf Hf O O Hf O O O O Hf Hf O O O O Hf O Hf O O Hf O O O Hf O O O Hf O Hf O O Hf O Mo O O O Mo O Mo O O O O O O O In O O Mo O O O Mo O O Mo O O In", "tags": "11100011111001000110111001011001110001011000001100101011000001110010000121212211121221122211111221212111221211112122221122111122221211222222112111111111111111111111111111111", "positions_angstrom": [[6.884, 7.735, 15.53], [4.866, 6.006, 9.231], [7.436, 8.848, 9.759], [1.159, 3.825, 5.808], [6.919, 7.622, 5.824], [6.469, 1.469, 6.045], [10.138, 4.141, 9.729], [9.023, 3.691, 10.83], [0.928, 2.325, 16.772], [10.074, 0.644, 14.971], [3.919, 8.839, 11.028], [8.874, 3.632, 6.134], [10.361, 4.846, 8.309], [0.155, 9.483, 12.977], [3.841, 4.795, 5.612], [1.033, 4.197, 7.395], [7.846, 0.888, 6.723], [8.377, 1.049, 9.76], [4.426, 9.845, 9.899], [4.77, 3.497, 5.213], [7.275, 6.328, 11.311], [7.985, 2.512, 10.354], [1.316, 10.142, 10.535], [8.081, 8.376, 6.708], [1.217, 0.791, 8.045], [9.981, 3.03, 11.996], [1.856, 8.238, 7.226], [1.418, 9.424, 11.991], [0.493, 10.491, 9.216], [8.982, 2.022, 6.427], [10.392, 9.069, 8.678], [5.986, 6.144, 10.378], [5.916, 9.348, 9.678], [3.507, 6.807, 9.662], [2.26, 1.358, 6.942], [3.602, 4.779, 7.211], [3.718, 9.927, 8.436], [9.747, 9.69, 14.32], [2.317, 4.683, 5.02], [8.206, 5.001, 11.278], [3.376, 1.106, 11.973], [7.567, 8.204, 8.267], [1.594, 2.268, 5.794], [10.159, 4.002, 5.182], [4.715, 6.122, 5.29], [6.066, 3.047, 6.096], [2.574, 10.376, 12.647], [8.105, 10.148, 10.514], [0.318, 7.854, 7.701], [0.245, 6.421, 8.475], [9.963, 1.136, 9.662], [8.157, 9.908, 6.167], [3.061, 3.94, 13.327], [4.162, 3.597, 8.154], [2.216, 0.532, 15.301], [3.236, 7.388, 11.19], [7.372, 3.883, 5.572], [3.384, 2.216, 7.755], [7.768, 0.681, 8.308], [3.17, 9.232, 7.059], [5.41, 7.195, 6.3], [4.368, 4.422, 9.505], [7.98, 7.662, 10.718], [0.881, 1.485, 15.436], [5.585, 6.609, 7.815], [2.811, 0.039, 6.166], [4.232, 0.793, 10.63], [9.612, 7.793, 6.58], [8.996, 4.578, 7.456], [4.389, 8.449, 6.368], [5.712, 3.369, 7.668], [3.793, 6.458, 12.34], [4.93, 0.489, 24.253], [10.3, 5.658, 20.484], [6.402, 0.49, 22.868], [3.883, 0.523, 20.545], [3.637, 9.246, 24.625], [8.922, 7.488, 22.674], [5.526, 7.601, 19.095], [7.804, 9.152, 20.802], [9.234, 0.501, 20.477], [8.926, 3.989, 22.675], [1.029, 5.312, 15.107], [4.93, 3.99, 24.256], [7.514, 5.742, 23.16], [4.976, 5.569, 20.516], [1.404, 5.804, 19.226], [6.397, 7.49, 22.866], [0.831, 2.239, 24.676], [0.83, 9.241, 24.678], [6.458, 2.235, 19.432], [7.763, 2.316, 21.082], [9.004, 4.004, 20.595], [3.207, 5.504, 17.504], [2.502, 5.713, 21.01], [3.677, 0.49, 22.667], [6.078, 9.238, 24.681], [2.551, 9.27, 21.025], [10.182, 3.989, 24.256], [2.569, 0.431, 19.021], [2.264, 5.744, 23.154], [7.768, 0.724, 19.174], [7.578, 3.984, 19.095], [2.186, 3.925, 19.195], [2.267, 2.241, 23.153], [1.146, 7.493, 22.863], [8.116, 7.017, 18.866], [7.517, 2.24, 23.161], [2.538, 2.186, 21.06], [10.182, 2.446, 20.25], [9.046, 7.951, 17.184], [9.207, 7.483, 20.537], [6.402, 3.99, 22.869], [7.744, 5.799, 21.041], [2.266, 9.242, 23.152], [1.151, 0.491, 22.862], [0.828, 5.741, 24.679], [6.075, 5.741, 24.682], [2.59, 7.999, 14.742], [3.671, 3.893, 20.584], [10.18, 7.49, 24.256], [8.928, 0.484, 22.675], [8.964, 6.15, 16.185], [4.873, 3.545, 18.482], [5.057, 2.343, 20.821], [6.499, 9.455, 19.18], [3.675, 3.992, 22.672], [10.185, 0.487, 24.255], [8.888, 5.742, 24.629], [8.891, 2.242, 24.63], [1.328, 9.274, 19.354], [3.635, 5.746, 24.625], [10.595, 4.767, 17.904], [5.379, 9.053, 13.67], [7.515, 9.24, 23.159], [3.67, 7.499, 22.67], [1.149, 3.992, 22.863], [3.638, 2.243, 24.624], [4.927, 7.492, 24.254], [6.078, 2.24, 24.682], [4.025, 7.538, 20.559], [5.298, 0.585, 18.961], [8.888, 9.239, 24.632], [6.559, 5.836, 19.286], [6.06, 3.86, 13.428], [1.231, 3.378, 12.576], [9.926, 8.609, 15.476], [2.557, 7.502, 19.18], [10.48, 10.768, 18.907], [4.644, 3.296, 14.115], [4.34, 9.386, 16.536], [6.855, 8.278, 13.929], [1.721, 7.858, 11.658], [9.257, 3.509, 15.54], [1.145, 5.056, 12.271], [10.345, 9.162, 20.824], [5.038, 9.322, 20.788], [1.036, 2.559, 14.164], [6.015, 5.58, 17.227], [2.678, 6.051, 13.997], [1.663, 9.06, 17.21], [6.975, 6.73, 12.855], [4.58, 4.62, 16.963], [4.333, 1.721, 13.134], [2.263, 2.272, 11.509], [4.26, 5.076, 15.109], [10.143, 4.816, 16.156], [8.204, 9.559, 13.744], [10.49, 7.674, 18.693], [2.775, 9.345, 15.907], [4.87, 2.881, 15.875], [7.674, 9.206, 17.562], [1.226, 2.067, 18.833]]}, "run_times": ["melt and quench of 2 cells with the learned potential PET-MAD, 64 runs (173 atoms): 3,303 to 6,552 s each on 4 vCPUs (AMD EPYC).", "r²SCAN relaxation, 128 runs (173 atoms): 122 to 1,024 s each on 16 vCPUs (AMD EPYC, Intel Xeon).", "HSE06 single point, 3 runs (173 atoms): 577 to 1,211 s each on 16 vCPUs (AMD EPYC, Intel Xeon)."]}